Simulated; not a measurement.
{"material": "amorphous La₀.₆Be₀.₄O₁.₃ on GaN", "family": "amorphous insulators on GaN and silicon carbide", "design": {"channel": "GaN", "host": "La", "guest": "Be", "share": 0.4, "nitrogen": 0}, "what": "one cell of amorphous La₀.₆Be₀.₄O₁.₃", "formula": "Be19La28O61", "method": "Quenched from the melt with the learned potential PET-MAD, which also gave the vibrations, and relaxed with its cell in r²SCAN (our DFT code). The gap with vibrations is from one snapshot, so its difference from the gap at rest is noisy. A gap is at Γ. It passes over one filled level for every 20 anions, and up to as many empty ones that are spread over fewer than ten atoms. The optical permittivity is from r²SCAN in VASP.", "check_against_measurements": {"summary": "Barriers for holes were compared with 18 photoemission values from three groups, mostly of simple oxides on GaN. A change of insulator within one group's values was 0.63 eV off, against 1.03 eV for predicting no change, but among the metal oxides alone it was hardly better than predicting no change. Barriers for electrons failed the same check (1.6 eV off, no better than no change), and oxynitrides, the interface's own dipole and the other properties are unchecked.", "properties": {"barrier for holes": {"bar": "missed, with an error in a change of 0.63 eV, where 0.5 was allowed and predicting no change gives 1.03", "least_change_taken_as_resolved": "0.65 eV"}}, "failed": {"barrier for electrons": "an error in a change of 1.63 eV, against a bar of 0.50 and 1.60 for predicting no change"}}, "known_limit": "Against 12 measured cases on GaN and SiC, ten of this method's conduction edges were within about 0.8 eV, as often high as low. MgO's was about 3 eV too low, and that of an oxide of Al and Ti 1.5 eV too high. So a change in the barrier for electrons between insulators was no better than predicting none.", "caveats": ["By our own rule, a cell is partly crystallised if its cations' strongest Bragg peak is over half a perfect crystal's. Glassy ones have 0.15 to 0.4 of it, and some lie between.", "The hybrid's gaps of these glasses can miss those of real films by about 2 eV either way. Silica's is 9.9 eV against a measured 8.9 (Afanas'ev and Stesmans, 2000), and MgO's barriers on GaN are 2.3 eV for holes and 0.1 for electrons, against a measured 1.2 and 2.8 (Supardan and colleagues, 2019)."], "quench_ps": 13.8, "partly_crystallised": false, "density_g_cm3": 5.499, "optical_permittivity_zz": 3.903, "gap_ev": {"r2scan": 4.31, "hse06": 5.339, "dielectric_dependent_pbe0": 6.139, "dielectric_dependent_pbe0_with_vibrations": 5.966}, "cations": {"Be": {"anions_around": 3.579, "median_bond_angstrom": 1.624}, "La": {"anions_around": 6.964, "median_bond_angstrom": 2.501}}, "largest_force_left_ev_angstrom": 0.022, "structure_from_learned_potential": {"lattice_angstrom": [[11.441, 0.0, 0.0], [0.0, 11.441, 0.0], [0.0, 0.0, 11.441]], "sites_fractional": [["O", 0.6814, 0.5608, 0.1977], ["O", 0.567, 0.5555, 0.4291], ["O", 0.4444, 0.1155, 0.4809], ["La", 0.1516, 0.5873, 0.8994], ["O", 0.4129, 0.1483, 0.8799], ["O", 0.133, 0.8018, 0.9431], ["La", 0.3786, 0.7483, 0.0578], ["La", 0.4371, 0.9193, 0.4345], ["La", 0.2053, 0.7259, 0.5939], ["O", 0.6436, 0.9345, 0.333], ["Be", 0.1437, 0.8555, 0.0705], ["O", 0.7994, 0.6555, 0.907], ["O", 0.9837, 0.2846, 0.6297], ["La", 0.8565, 0.9758, 0.2843], ["La", 0.6161, 0.4332, 0.7346], ["O", 0.5561, 0.7219, 0.9473], ["Be", 0.996, 0.9163, 0.7149], ["La", 0.407, 0.1853, 0.674], ["O", 0.2415, 0.1961, 0.1077], ["O", 0.5526, 0.1194, 0.2337], ["Be", 0.7712, 0.3053, 0.8775], ["Be", 0.522, 0.0513, 0.8572], ["Be", 0.8411, 0.3267, 0.631], ["La", 0.6564, 0.7333, 0.3212], ["O", 0.3349, 0.5395, 0.0325], ["O", 0.5013, 0.588, 0.6518], ["Be", 0.9121, 0.7192, 0.3892], ["O", 0.9079, 0.8418, 0.7737], ["O", 0.0241, 0.5335, 0.0703], ["O", 0.8746, 0.2993, 0.9638], ["Be", 0.686, 0.7403, 0.8859], ["O", 0.5457, 0.311, 0.5905], ["O", 0.732, 0.015, 0.1341], ["O", 0.3124, 0.6609, 0.7725], ["La", 0.7585, 0.467, 0.4012], ["O", 0.2874, 0.5259, 0.5845], ["Be", 0.6145, 0.9862, 0.2077], ["O", 0.7847, 0.2608, 0.7505], ["O", 0.4551, 0.9229, 0.9099], ["Be", 0.5383, 0.6369, 0.5318], ["O", 0.1202, 0.8872, 0.6894], ["O", 0.6766, 0.3889, 0.9279], ["O", 0.2583, 0.2445, 0.5157], ["La", 0.8079, 0.5089, 0.049], ["La", 0.8516, 0.6636, 0.6743], ["Be", 0.353, 0.6712, 0.3257], ["Be", 0.4914, 0.2486, 0.2457], ["O", 0.8136, 0.663, 0.4644], ["O", 0.8016, 0.4694, 0.6433], ["O", 0.8731, 0.0282, 0.9554], ["La", 0.648, 0.1627, 0.4552], ["O", 0.3359, 0.9034, 0.6195], ["Be", 0.1832, 0.0822, 0.0661], ["La", 0.1138, 0.5547, 0.2663], ["O", 0.1984, 0.1293, 0.7442], ["O", 0.8633, 0.377, 0.217], ["La", 0.492, 0.4939, 0.1868], ["La", 0.3456, 0.3453, 0.9449], ["O", 0.6342, 0.0846, 0.9379], ["O", 0.9862, 0.0493, 0.4412], ["La", 0.104, 0.4332, 0.5945], ["O", 0.4764, 0.2992, 0.1094], ["La", 0.2416, 0.9605, 0.844], ["Be", 0.2506, 0.2638, 0.2268], ["O", 0.4534, 0.7022, 0.2404], ["O", 0.3984, 0.4157, 0.767], ["O", 0.0917, 0.0931, 0.9699], ["O", 0.1461, 0.3448, 0.2509], ["O", 0.7089, 0.8722, 0.9508], ["La", 0.4858, 0.793, 0.7306], ["O", 0.9567, 0.0392, 0.6722], ["Be", 0.899, 0.0432, 0.5471], ["La", 0.4099, 0.4071, 0.4622], ["O", 0.2566, 0.0378, 0.3782], ["O", 0.5353, 0.9014, 0.1206], ["La", 0.9649, 0.2593, 0.361], ["O", 0.3595, 0.2489, 0.305], ["O", 0.6824, 0.7714, 0.7456], ["O", 0.0579, 0.6027, 0.7075], ["La", 0.4335, 0.0792, 0.0755], ["La", 0.9972, 0.1971, 0.8099], ["O", 0.7875, 0.164, 0.313], ["O", 0.8016, 0.2966, 0.4989], ["Be", 0.3296, 0.1608, 0.4118], ["O", 0.5473, 0.0304, 0.7214], ["La", 0.7321, 0.2241, 0.1338], ["O", 0.5737, 0.339, 0.3173], ["O", 0.2916, 0.7675, 0.3988], ["O", 0.8646, 0.7699, 0.2723], ["O", 0.1866, 0.7531, 0.1638], ["O", 0.0095, 0.4621, 0.4199], ["La", 0.9138, 0.8187, 0.9744], ["Be", 0.7344, 0.005, 0.9966], ["La", 0.7444, 0.9917, 0.7497], ["Be", 0.5748, 0.8601, 0.9899], ["O", 0.9603, 0.1424, 0.1591], ["Be", 0.9793, 0.0531, 0.0522], ["O", 0.3164, 0.5407, 0.3194], ["La", 0.1561, 0.0633, 0.5627], ["O", 0.0247, 0.9244, 0.121], ["O", 0.7709, 0.0189, 0.5447], ["O", 0.1418, 0.3746, 0.8916], ["La", 0.047, 0.3148, 0.072], ["Be", 0.3711, 0.5433, 0.7016], ["O", 0.249, 0.9615, 0.0735], ["La", 0.1389, 0.8803, 0.3078], ["O", 0.5451, 0.7684, 0.5146], ["O", 0.0437, 0.7353, 0.4228]]}, "structure_after_r2scan": {"lattice_angstrom": [[11.687, 0.128, 0.14], [0.128, 11.572, -0.202], [0.14, -0.202, 11.253]], "sites_fractional": [["O", 0.6793, 0.5614, 0.2014], ["O", 0.5548, 0.5529, 0.4198], ["O", 0.4406, 0.1061, 0.4785], ["La", 0.1578, 0.5972, 0.9267], ["O", 0.4228, 0.1534, 0.8753], ["O", 0.1285, 0.8151, 0.9297], ["La", 0.388, 0.7567, 0.0637], ["La", 0.425, 0.9091, 0.4496], ["La", 0.2033, 0.7163, 0.6107], ["O", 0.6283, 0.9378, 0.3327], ["Be", 0.1476, 0.871, 0.0604], ["O", 0.8112, 0.6635, 0.9195], ["O", 0.9879, 0.2711, 0.6284], ["La", 0.8479, 0.976, 0.2844], ["La", 0.6148, 0.4272, 0.7378], ["O", 0.5654, 0.7266, 0.944], ["Be", 0.9947, 0.9159, 0.6964], ["La", 0.4077, 0.1898, 0.6732], ["O", 0.243, 0.2009, 0.0993], ["O", 0.5555, 0.1243, 0.2231], ["Be", 0.7753, 0.3276, 0.886], ["Be", 0.5309, 0.0571, 0.8462], ["Be", 0.8411, 0.3274, 0.6332], ["La", 0.6526, 0.7355, 0.3243], ["O", 0.3424, 0.5449, 0.0323], ["O", 0.4989, 0.5751, 0.6486], ["Be", 0.9003, 0.714, 0.3755], ["O", 0.9155, 0.8356, 0.7558], ["O", 0.0326, 0.5323, 0.0924], ["O", 0.8757, 0.3129, 0.9707], ["Be", 0.6977, 0.7389, 0.8854], ["O", 0.5481, 0.3088, 0.5836], ["O", 0.7306, 0.0113, 0.1304], ["O", 0.317, 0.6551, 0.7814], ["La", 0.7365, 0.4561, 0.4037], ["O", 0.286, 0.5231, 0.5881], ["Be", 0.6098, 0.9888, 0.2048], ["O", 0.788, 0.2756, 0.7582], ["O", 0.4711, 0.9296, 0.8972], ["Be", 0.5321, 0.6297, 0.5295], ["O", 0.1188, 0.9024, 0.6613], ["O", 0.6805, 0.4094, 0.9374], ["O", 0.2641, 0.2472, 0.5217], ["La", 0.8187, 0.5224, 0.0621], ["La", 0.8646, 0.6503, 0.6634], ["Be", 0.3502, 0.6671, 0.3298], ["Be", 0.4901, 0.2491, 0.2413], ["O", 0.8096, 0.6504, 0.4517], ["O", 0.7943, 0.4686, 0.6444], ["O", 0.8739, 0.0335, 0.9523], ["La", 0.6417, 0.152, 0.4569], ["O", 0.3455, 0.8825, 0.6449], ["Be", 0.1854, 0.0901, 0.0539], ["La", 0.1152, 0.5423, 0.3014], ["O", 0.2009, 0.1319, 0.7464], ["O", 0.8637, 0.3868, 0.2386], ["La", 0.4954, 0.495, 0.1813], ["La", 0.3411, 0.3485, 0.947], ["O", 0.6399, 0.0852, 0.9287], ["O", 0.9832, 0.0473, 0.432], ["La", 0.1238, 0.4137, 0.6399], ["O", 0.4656, 0.3029, 0.1086], ["La", 0.2474, 0.9597, 0.8255], ["Be", 0.2512, 0.2597, 0.2274], ["O", 0.4492, 0.7088, 0.2483], ["O", 0.3952, 0.4094, 0.7626], ["O", 0.0844, 0.1051, 0.9728], ["O", 0.1443, 0.3362, 0.2585], ["O", 0.712, 0.8757, 0.939], ["La", 0.4925, 0.7725, 0.7391], ["O", 0.9403, 0.0359, 0.6674], ["Be", 0.8951, 0.0374, 0.5376], ["La", 0.4074, 0.4047, 0.4605], ["O", 0.2512, 0.0326, 0.3885], ["O", 0.5334, 0.906, 0.1149], ["La", 0.9602, 0.2631, 0.3724], ["O", 0.3579, 0.237, 0.3032], ["O", 0.6937, 0.7535, 0.7403], ["O", 0.0653, 0.6, 0.7229], ["La", 0.4339, 0.0834, 0.0688], ["La", 0.9726, 0.1836, 0.817], ["O", 0.7811, 0.1658, 0.3149], ["O", 0.7995, 0.2899, 0.5054], ["Be", 0.3294, 0.1542, 0.4132], ["O", 0.5577, 0.0421, 0.7051], ["La", 0.7396, 0.2204, 0.134], ["O", 0.5692, 0.3377, 0.3128], ["O", 0.2786, 0.758, 0.4073], ["O", 0.8499, 0.7719, 0.2649], ["O", 0.1966, 0.772, 0.1483], ["O", 0.0402, 0.453, 0.459], ["La", 0.9197, 0.8287, 0.9645], ["Be", 0.7343, 0.0063, 0.9894], ["La", 0.7391, 0.9686, 0.7343], ["Be", 0.5775, 0.8667, 0.9802], ["O", 0.9487, 0.154, 0.159], ["Be", 0.98, 0.0599, 0.0572], ["O", 0.3218, 0.5368, 0.318], ["La", 0.1374, 0.0915, 0.5614], ["O", 0.0268, 0.9351, 0.1207], ["O", 0.7734, 0.0044, 0.5239], ["O", 0.1467, 0.3905, 0.8928], ["La", 0.0499, 0.3194, 0.0759], ["Be", 0.3706, 0.538, 0.7045], ["O", 0.2509, 0.9716, 0.0534], ["La", 0.1325, 0.874, 0.3136], ["O", 0.5413, 0.7603, 0.5201], ["O", 0.029, 0.7253, 0.4063]]}, "run_times": ["r²SCAN and HSE06 on the channel's crystal in our DFT code (4 atoms): 11 s on 16 vCPUs (Intel Xeon).", "melt, quench and vibrations of the glass with PET-MAD, 6 runs (108 atoms): 2,262 to 2,686 s each on 4 vCPUs (AMD EPYC).", "r²SCAN relaxation of the glass in our DFT code, 6 runs (108 atoms): 210 to 685 s each on 16 vCPUs (AMD EPYC, Intel Xeon).", "levels of the glass in our DFT code, once with HSE06 and twice with dielectric-dependent PBE0, 6 runs (108 atoms): 259 to 440 s each on 16 vCPUs (AMD EPYC, Intel Xeon).", "melt and quench of the insulator on the channel with PET-MAD, 10 runs (292 atoms): 584 to 3,236 s each on 16 vCPUs (AMD EPYC, Intel Xeon).", "r²SCAN relaxation of the stack in our DFT code, 10 runs (382 atoms): 507 to 2,260 s each on 16 vCPUs (Intel Xeon)."]}